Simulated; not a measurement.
{"formula": "LaTaO4", "space_group": "P2_1/c", "property": "point defect", "of": {"defect": "Co on Ta's site"}, "method": {"name": "HSE06 supercell at one k-point, with the atoms held where r²SCAN left them after a search in PBEsol, and corrected for its size, with a higher spin's energy counted from its closed shell's by a second code", "program": "VASP 6.6.1, with our DFT code for the band gap and the permittivities, our DFT code for the energy of a higher spin against its closed shell, and pydefect 0.10.1 for the correction", "known_error": "Twelve levels of V to Ni in five semiconductors, none an oxide or halide, lay 0.2 eV too near the valence band on average and up to 0.75. None of those checks against measurement had a state whose energy was counted from its closed shell's by a second code, as one is here."}, "notes": ["Charges from +4 to −4 were calculated, in a supercell of 48 atoms whose images lie 9.5 Å apart. There, at one mean-value k-point, away from Γ, VASP relaxed 48 defect structures with PBEsol, and then, with r²SCAN, the best at each charge that the defect held. A relaxation stops, often at its first step in the second functional, once it is predicted to gain under 4 meV more in the first or 8 meV in the second, and that gain is counted. One that runs out of steps may have up to 50 meV left. The size correction (after Kumagai and Oba) uses a static permittivity of 28 to 120 by axis.", "Where Co has a partly filled d or f shell, its levels are less sure, since its structures and spins come from semilocal functionals, and a hybrid too can misplace such a shell.", "The remaining notes are on the crystal's structure and ground state.", "In a wide-gap oxide of Ti, V, Nb, Ta, Mo or W, the gap in r²SCAN is typically 0 to 15% below the measured edge of absorption, by our tests."], "caution": "Some of these results are doubtful; see the notes after them.", "values": {"host_band_gap_eV": 5.03, "stable_charges": [4, 3, -1, -2, -3], "further_charges_may_be_stable": true, "transition_levels": [{"charges": "+4/+3", "above_valence_band_eV": 0.62, "below_conduction_band_eV": 4.41}, {"charges": "+3/-1", "above_valence_band_eV": 1.08, "below_conduction_band_eV": 3.95}, {"charges": "-1/-2", "above_valence_band_eV": 1.29, "below_conduction_band_eV": 3.74}, {"charges": "-2/-3", "above_valence_band_eV": 2.5, "below_conduction_band_eV": 2.53}]}, "structure": {"cell": {"a": 7.67, "b": 5.576, "c": 7.822, "beta": 101.4}, "sites": [["La", "4e", 0.1552, 0.2275, 0.4027], ["Ta", "4e", 0.3329, 0.7344, 0.197], ["O", "4e", 0.1183, 0.5171, 0.1686], ["O", "4e", 0.1649, -0.01, 0.1368], ["O", "4e", 0.332, 0.6662, 0.9479], ["O", "4e", 0.4474, 0.083, 0.7894]], "relaxed_in": "r²SCAN", "starting_structure": "a measured one from the Crystallography Open Database"}, "ground_state": {"method": "r²SCAN", "program": "our DFT code", "energy_above_hull_meV_per_atom": 0, "magnetic_order": "none"}, "notes_on_the_results": {"notes": ["VASP then ran HSE06 on nine of the defect's structures and on the perfect cell, with the atoms held. Those are the states that were stable in r²SCAN or might become so, with any other spin that lay lowest in PBEsol but that neither of the two could hold, and the hybrid hasn't tested any other charge. The valence-band top is the perfect cell's highest level, moved by r²SCAN's step from its k-point to the true top, and the gap of 5.0 eV is HSE06's by our DFT code. These values leave out spin–orbit coupling, which narrows the ground state's gap by 0.05 eV.", "As the Fermi level rises through the gap, the defect's charge goes from +4 to +3, then −1, then −2, then −3. (+4/+3) lies 0.62 eV above the valence-band top and 4.41 eV below the conduction-band bottom. (+3/−1) lies 1.08 eV above the valence-band top and 3.95 eV below the conduction-band bottom. It takes more than one electron at once (negative U), and there the charge +2 lies 0.41 eV higher, +1 lies 0.60 eV higher and 0 lies 0.33 eV higher. (−1/−2) lies 1.29 eV above the valence-band top and 3.74 eV below the conduction-band bottom. (−2/−3) lies 2.50 eV above the valence-band top and 2.53 eV below the conduction-band bottom.", "At a charge of −2, with four unpaired electrons and 81% of the atoms' spin on one Co, it has 6 O at 1.82 to 2.14 Å, where Ta had 6 O at 1.92 to 2.04 Å. At a charge of −3, with three unpaired electrons and 92% of the atoms' spin on one Co, it has 6 O at 2.02 to 2.17 Å, where Ta had 6 O at 1.92 to 2.04 Å. At a charge of −1, with one unpaired electron and 86% of the atoms' spin on one Co, it has 6 O at 1.80 to 1.99 Å, where Ta had 6 O at 1.92 to 2.04 Å. At a charge of +3, with three unpaired electrons and 80% of the atoms' spin on one Co and one O, it has 6 O at 1.73 to 1.97 Å, where Ta had 6 O at 1.92 to 2.04 Å, and lies 0.3 Å off the site, and one O atom has moved 1.0 Å off its site, and two O have formed a bond of 1.44 Å. At a charge of +4, with four unpaired electrons and 58% of the atoms' spin on one Co and one O, it has 6 O at 1.71 to 2.00 Å, where Ta had 6 O at 1.92 to 2.04 Å, and lies 0.5 Å off the site, and one O atom has moved 1.1 Å off its site, and two O have formed a bond of 1.35 Å.", "Where a closed shell's last filled and first empty orbitals lay close in energy and were at least partly localised, our DFT code relaxed it in r²SCAN both without spin and as a triplet. For the charge of +4, where they lay 0.30 eV apart, the triplet was then relaxed in VASP too, and there it lies 0.77 eV lower than the closed shell, and so takes its place. The same test on that triplet gave a quintet, which was then relaxed in VASP too, and there it lies 0.06 eV lower than the triplet, and so takes its place. So the spin at +4 is unsure in r²SCAN. Our DFT code then ran HSE06 on both spins, each held at its own structure in r²SCAN. The higher spin's energy is VASP's for the closed shell plus our DFT code's difference, and its atoms' spins are our DFT code's, by Hirshfeld's partition. In HSE06 the triplet at +4 is 1.64 eV lower than the closed shell. In HSE06 the quintet at +4 is 1.70 eV lower than the closed shell, and takes its place. No state with opposed spins and no net moment was sought.", "In HSE06 some of the charge is in a band at a charge of −4, so that state is left out.", "At a charge of +3, HSE06 leaves a force of 2.0 eV/Å, net of any in the perfect cell, on an atom, so that state might gain up to some tenths of an eV by relaxing.", "Where this defect's charge is +4, an atom has left its site, or a carrier lies some way off, so the defect has no clear centre. The size correction's point charge is then put at whichever of several places, among the defect's parts, makes the correction largest. One point charge describes so extended a defect only roughly, so that energy and its levels are less sure.", "These further numbers aren't settled. A state at a charge of −4 isn't counted, since some of the charge is in a band. If it is counted, then by HSE06's own states, at +4, +3, +2, +1, 0, −1, −2, −3 and −4, (−3/−4) lies 0.10 eV below the conduction-band bottom. The energy of so spread an electron depends on the cell. At its one k-point, the perfect crystal's lowest empty level lies 0.08 eV above the conduction-band bottom, and the electron gains up to 0.20 eV by exchange with itself.", "No charge more positive than +4 was calculated, though it may reach one, so a level may be missing. Only the nearest neighbours are listed, so longer bonds may be left out.", "In r²SCAN another spin lay about as low at a charge of 0, −1 and −2. The hybrid may not have been run with that spin, so such a charge may be more stable than it seems here.", "In the study in r²SCAN, the last hole at a charge of +4 is bound hardly more deeply, if at all, than one that traps itself in the perfect crystal, which gains 0.70 eV with its self-interaction avoided. So it may belong or pass to the host, and that charge may not be stable. In such a compound of Ta, HSE06's gap may be too wide as well as too narrow, and the levels' depths err with it."]}, "run_times": {"this_property": ["Our DFT code, r²SCAN single point (24 atoms, 32 k-points): 9 s on 4 vCPUs (AMD EPYC 9R45).", "Our DFT code, HSE06 single point with band energies (24 atoms, 18 k-points, bands at 5 k-points): 2.4 min on 16 vCPUs (AMD EPYC).", "Our DFT code, r²SCAN single point with band energies (24 atoms, 54 k-points, bands at 4 k-points): 18 s on 4 vCPUs (Intel Xeon Platinum 8488C).", "Our DFT code, r²SCAN DFPT Γ-point phonons, permittivity and Born charges with their ground state (24 atoms, 32 k-points, further k-points of its own for the field's response): 7.3 min on 4 vCPUs (Intel Xeon Platinum 8488C).", "Our DFT code, r²SCAN DFPT Γ-point phonons with their ground state (24 atoms, 120 k-points): 90 s on 16 vCPUs (AMD EPYC).", "pydefect, finite-size charge corrections, 73 runs: 2 to 3 s each on 4 vCPUs, summing to 2.7 min.", "Our DFT code, r²SCAN relaxation of a supercell's atoms, to compare its spins, 4 runs (48 atoms, 1 k-point): from 99 s (spin-polarised, 3 steps) to 5.5 min (spin-polarised, 8 steps) on 4 vCPUs (Intel Xeon), summing to 11 min.", "Our DFT code, HSE06 single point of a supercell, to compare its spins, 3 runs (48 atoms, 1 k-point): from 2.4 min to 4.3 min (spin-polarised) on 4 vCPUs (Intel Xeon), summing to 11 min.", "Its runs, timed or not, include those on the perfect crystal, and the semilocal search for the defect's structures."]}}